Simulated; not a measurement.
{"formula": "K3Na3MnCl8", "space_group": "R-3m", "property": "magnetic ordering temperature, exchange couplings and magnons", "method": {"name": "r²SCAN+U+rVV10 (U = 1.7 eV on Mn) fit to collinear orders' energies, with a classical Monte Carlo", "program": "The DFT code and UppASD 6.0.2", "known_error": "On oxides and fluorides with a U it was mostly too low, and came within a quarter of the measured ordering temperature for 7 of 9 in our first test but only 1 of 11 in a second, where it gave 0.1 to 2 times the measured one, and it was far too high for a ferromagnetic iodide."}, "notes": ["These values belong to the calculated collinear order, which may well not be the real one, and another order would have others.", "The couplings are from the energies of collinear orders, with the relaxed crystal held. 6 runs were made, in cells of up to 30 atoms. The k-meshes have 15 to 18 points.", "The model leaves out anisotropy, which can hold a collinear order against a small gain.", "The Curie–Weiss temperature is much rougher than an ordering temperature, and can have the wrong sign where couplings compete.", "A coupling's neighbours are the number of such pairs that an atom of its first site has, on average.", "With the same couplings, quantum spins S would have mean-field and Curie–Weiss temperatures (S + 1)/S times as large as these classical ones.", "With a U the couplings and magnons may still be too strong. Classical spins order too low, which can hide that in the temperature.", "The remaining notes are on the crystal's structure and ground state.", "In our tests on five chlorides and bromides, the gap in r²SCAN with a U was up to 1.5 eV too narrow.", "r²SCAN+U+rVV10 can choose the wrong magnetic order, or give one to a crystal that really has none."], "caution": "Some of these results are doubtful; see the notes after them.", "structure": {"cell": {"a": 8.059, "c": 21.233}, "sites": [["K", "9d", 0.5, 0, 0.5], ["Na", "9e", 0.5, 0, 0], ["Mn", "3a", 0, 0, 0], ["Cl", "6c", 0, 0, 0.2602], ["Cl", "18h", 0.1532, 0.8468, 0.0678]], "relaxed_in": "r²SCAN+U+rVV10 (U = 1.7 eV on Mn)", "starting_structure": "a calculated one from the Alexandria database"}, "values": {"curie_temperature_K": null, "mean_field_temperature_K": null, "curie_weiss_temperature_K": -1.4, "model_keeps_the_order": false, "magnon_bandwidth_meV": null, "mean_spins_with_what_they_induce_μB": {"Mn": 5.0}, "chief_couplings": [{"pair": "Mn–Mn", "distance_Å": 8.06, "neighbours": 6, "J_meV": -0.04}, {"pair": "Mn–Mn", "distance_Å": 8.47, "neighbours": 6, "J_meV": -0.01}]}, "ground_state": {"method": "r²SCAN+U+rVV10", "program": "dft", "energy_above_hull_meV_per_atom": 34, "magnetic_order": "ferromagnetic", "kind_of_order_is_decided_in_this_method": false}, "notes_on_the_results": {"notes": ["They are fitted to E = −Σ J e·e over pairs of unit vectors, so a positive J favours parallel spins. There are 2 couplings, out to 8.5 Å, which take in those of longer bonds. The fit misses the energies by 0.00 meV per spin, where those energies span 0.24 meV per spin. One of the orders lies 0.24 meV per spin below the calculated order.", "All of one atom's couplings add up to: Mn −0.35 meV.", "Cooled in UppASD, the model ends in a spiral or canted state, 0.25 meV per spin below this order. In that state the Mn–Mn pairs at 8.06 Å that are parallel in this order have a mean cosine of −0.48, and the Mn–Mn pairs at 8.47 Å that are parallel in this order have a mean cosine of −0.13.", "In a classical Monte Carlo (UppASD) the cooled state orders at 0.17 K, against 0.53 K in mean field. Since that state isn't the collinear order that was calculated, neither of its temperatures is given as a value. In one direction the order has next to no stiffness, so the Monte Carlo's figure depends much on the shape of the sample that was simulated, and isn't given as a value.", "The remaining notes are on the crystal's structure and ground state.", "The magnetic order is undecided, since the lowest states are too close to rank with confidence. The spins lie 8.1 Å or more apart and hardly couple, so they would be paramagnetic at all but the lowest temperatures.", "The gap depends on the order: in r²SCAN+U+rVV10 and on the same k-points, another state, with opposed spins and no net moment, has a gap that is 0.14 eV wider."]}, "run_times": {"this_property": ["r²SCAN+U+rVV10 single point, 6 runs (30 atoms, spin-polarised): from 9 s (16 k-points) to 23 s (15 k-points) on 16 vCPUs (Intel Xeon), summing to 95 s.", "UppASD, classical Heisenberg Monte Carlo temperature scan with the model's ground state (1 spin and 6 couplings per cell, supercells of some thousands of spins): 20 s on 16 vCPUs (Intel Xeon).", "Together these used 31 vCPU-minutes."]}}